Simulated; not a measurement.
{"formula": "SrRh2", "space_group": "Fd-3m", "property": "phonon-limited electrical resistivity", "method": {"name": "An attempt at harmonic phonons and their coupling to the electrons by linear response in r²SCAN, without spin–orbit coupling, and then at the Boltzmann equation, whose result our own script scales to the converged plasma energy", "program": "dft", "known_error": "In our tests it gave 0.35 to 1.6 times the measured resistivities of 37 compounds, and typically 0.85 times."}, "notes": ["The DFT code relaxed the crystal again in r²SCAN, where its volume is the same. Linear response gave its harmonic phonons and their coupling to the electrons, on a mesh that stands for a supercell 13 Å wide. The electrons' smearing of 0.4 eV, with which the phonons were calculated, can hide a weak charge-density wave. For the sums over the Fermi surface, the phonons and their coupling were interpolated onto a much denser mesh."], "caution": "Some of these results are doubtful; see the notes after them.", "values": {"resistivity_300K_microohm_cm": null}, "structure": {"origin_choice": 2, "cell": {"a": 7.694}, "sites": [["Sr", "8a", 0.125, 0.125, 0.125], ["Rh", "16d", 0.5, 0.5, 0.5]], "relaxed_in": "r²SCAN", "starting_structure": "a measured one from the Crystallography Open Database"}, "ground_state": {"method": "r²SCAN", "program": "dft", "energy_above_hull_meV_per_atom": 0, "magnetic_order": "ferromagnetic"}, "notes_on_the_results": {"notes": ["No value is given. The ground state has moments, which a run in PBEsol didn't keep, and this calculation is of the crystal without them.", "The run's numbers follow all the same. They may be far off.", "By the Boltzmann equation, phonons give a perfect crystal 116 μΩ cm at 300 K.", "Carriers, in r²SCAN: a plasma energy of 4.47 eV, 1.40 states per eV per atom at the Fermi level, and a root mean square speed of 0.32 × 10⁶ m/s. The density of states is averaged over much less than 0.1 eV, and a mean over that range differs from it.", "Scattering: λ = 2.50, and λ_tr = 2.28 with each collision counted by how much it turns the current. Half of λ_tr comes from phonons under 8.3 meV. The lifetime, by Drude's formula, is 2.10 fs.", "In μΩ cm, the resistivity is 1207 λ_tr over the square of the plasma energy in eV, times 0.99 for how fully 300 K excites the phonons, and times 0.85 for the rest: the current favours the states that scatter least, and the bands change within kT of the Fermi level. With only the temperature and the phonons' excitation changed, as in Ziman's formula, it rises by 0.342% per K at 300 K, and falls to 25.4 μΩ cm at 77 K, where that formula errs high. Half of the resistivity at 77 K comes from phonons under 7.9 meV.", "The mean free path, weighted by the current, is 1.53 nm. That is so short that a real crystal's resistivity would begin to saturate, below this value. A square wire 8 nm wide along an edge of the cubic cell would have 135 μΩ cm, if its walls scatter every electron diffusely. Wires in other directions may differ: in our two tests on cubic metals, they gave up to 7% more in NiAl, and about twice as much in ReO₃.", "By Drude's formula, the resistivity is scaled from the plasma energy on the Fermi surface's mesh to the converged one. The mean free path isn't scaled, and its change with the mesh isn't given. With an eighth of the points on the mesh for the Fermi surface, the resistivity comes out 3% lower, and the wire's differs by 2%. The full mesh's density of states is within 3% of the converged one. The phonons' own mesh wasn't refined. At q = (0.5, 0.5, 0.5) in the reciprocal axes of the cell that is given, where a distortion would double the primitive cell, the phonons are merely interpolated, so an instability there could be missed.", "Its λ is over 1.3, and one so large is often overstated. In our test, three compounds with one got about two to four times the λ that measurements give. The resistivity rises with λ. The Fermi level lies on a narrow peak, where the density of states is 34% above its mean over about 0.2 eV either way. The smeared phonons don't feel that peak, and scattering would wash it out, so λ may be too high. Spin fluctuations are left out, and if they are strong here they would add to the resistivity.", "The remaining notes are on the crystal's structure and ground state.", "DFT often gives a metal weak moments that the real one lacks, so this one's may not be real."]}, "run_times": {"this_property": ["r²SCAN single point, 2 runs (6 atoms): 5 s (5×5×5 k-mesh) and 6 s (9×9×9 k-mesh) on 4 vCPUs (AMD EPYC).", "r²SCAN relaxation (6 atoms, 7×7×7 k-mesh, 4 steps): 7 s on 4 vCPUs (AMD EPYC).", "r²SCAN DFPT electron–phonon coupling with its ground state, Boltzmann resistivity and Eliashberg equations (6 atoms, 432 k-points, 16-point q-mesh, 8,192-point fine k- and q-mesh): 9.2 min on 16 vCPUs (AMD EPYC).", "Together these used 2.5 vCPU-hours."]}}